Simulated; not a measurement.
{"formula": "Sc6GeSb2Te3", "space_group": "C2/m", "property": "relaxed structure and formation energy", "method": {"name": "r²SCAN", "program": "dft", "known_error": "On compounds other than oxides and halides in our tests, it missed measured formation enthalpies by 0.06 eV per atom and volumes by 1.6% on average. Its competing phases and elements may have used any of our builds. Put on one zero, their energies agreed within 0.13 meV per atom in nine of ten, but about one magnetic run in fifty ended in another state."}, "notes": ["A learned potential took the relaxation's first steps, and DFT finished it. No distortion of lower symmetry was looked for, except any that an order of spins or orbitals brings, so the crystal may be unstable against one.", "The values with spin–orbit coupling rest on a further run, with no atom moved. All the others leave it out.", "The hull is built from a list of measured and predicted phases of these elements, in the same method. Most of those were relaxed by a learned potential and then loosely by DFT, which in a few left the potential's cell as it was.", "In our tests the cohesive energies of 22 transition metals missed by 0.4 eV per atom on average, and a compound carries its elements' errors in proportion.", "The states at the Fermi level are averaged over about 0.1 eV.", "A label such as Sc1 counts that element's sites, in the structure's order.", "Our list of phases has no other structure of this formula, so none was compared."], "values": {"formation_energy_eV_per_atom": -1.231, "energy_above_hull_meV_per_atom": 17, "cohesive_energy_eV_per_atom": 4.56, "band_gap_eV": 0.0, "states_at_fermi_level_per_eV_per_atom": 0.41, "unenhanced_sommerfeld_coefficient_mJ_per_K2_per_mol_of_atoms": 0.98, "density_g_per_cm3": 5.39, "volume_Å3_per_atom": 24.86, "magnetic_order": "none", "formation_energy_with_spin_orbit_eV_per_atom": -1.227, "band_gap_with_spin_orbit_eV": 0.0, "states_at_fermi_level_with_spin_orbit_per_eV_per_atom": 0.42, "dimensions_of_bonding": 3, "is_polar": false, "nearest_neighbours_Å": {"Sc–Ge": 2.69, "Sc–Sb": 2.88, "Sc–Te": 2.93}, "neighbours": {"Sc1": "1 Ge at 2.69 Å, 2 Sb at 2.89 Å and 3 Te (2 at 2.96 and 1 at 3.11 Å)", "Sc2": "3 Sb (2 at 2.88 and 1 at 2.91 Å) and 3 Te (1 at 2.93 and 2 at 2.96 Å)", "Sc3": "2 Ge at 2.75 Å, 1 Sb at 2.91 Å, 3 Te (1 at 3.00 and 2 at 3.09 Å) and 1 Sc at 3.66 Å", "Ge": "6 Sc (2 at 2.69 and 4 at 2.75 Å) [octahedron, angles 83 to 97°]", "Sb": "6 Sc (2 at 2.88, 2 at 2.89 and 2 at 2.91 Å) [octahedron, angles 82 to 95°]", "Te1": "6 Sc (2 at 2.93 and 4 at 3.09 Å) [TeSc₆ octahedron, angles 83 to 97°]", "Te2": "6 Sc (4 at 2.96, 1 at 3.00 and 1 at 3.11 Å) [TeSc₆ octahedron, angles 81 to 96°]"}, "lowest_mixture_of_other_formulas": [{"formula": "Sc2SbTe", "space_group": "P6_3/mmc", "share_of_atoms": 0.667, "formation_energy_eV_per_atom": -1.27, "structure_is_by_analogy": true}, {"formula": "Sc2GeTe", "space_group": "P6_3/mmc", "share_of_atoms": 0.333, "formation_energy_eV_per_atom": -1.204, "structure_is_by_analogy": true}], "energy_above_that_mixture_meV_per_atom": 17}, "structure": {"cell": {"a": 18.029, "b": 4.106, "c": 8.291, "beta": 103.6}, "sites": [["Sc", "4i", 0.1533, 0, 0.0818], ["Sc", "4i", 0.1673, 0, 0.5756], ["Sc", "4i", 0.4991, 0, 0.7786], ["Ge", "2a", 0, 0, 0], ["Sb", "4i", 0.3333, 0, 0.6678], ["Te", "2c", 0, 0, 0.5], ["Te", "4i", 0.3305, 0, 0.1657]], "relaxed_in": "r²SCAN", "before_relaxation": {"source": "a calculated one from the Alexandria database", "space_group": "C2/m", "cell": {"a": 18.065, "b": 4.112, "c": 8.293, "beta": 103.55}, "sites": [["Sc", "4i", 0.1532, 0, 0.0806], ["Sc", "4i", 0.167, 0, 0.5757], ["Sc", "4i", 0.4993, 0, 0.7778], ["Ge", "2a", 0, 0, 0], ["Sb", "4i", 0.3332, 0, 0.6681], ["Te", "2c", 0, 0, 0.5], ["Te", "4i", 0.33, 0, 0.1657]]}}, "notes_on_the_results": {"notes": ["Through its 3 Te, each Sc shares edges with 3 Sc, and corners with 9 Sc (Sc–Te–Sc 81 to 180°). That count leaves out Ge and Sb.", "The formation energy is relative to hcp Sc (ferromagnetic in r²SCAN, unlike the real metal; the moments lower that metal by about 40 meV per Sc atom), diamond Ge, rhombohedral Sb and trigonal Te.", "No lower state came from starting with parallel spins."]}, "run_times": {"relaxation_and_ground_state": ["The learned potential PET-MAD, first guess at the structure, which DFT may not use (12 atoms): 10 s on 4 vCPUs (AMD EPYC).", "r²SCAN single point, 2 runs (12 atoms): 20 s (135 k-points, light settings) and 23 s (36 k-points, spin-polarised) on 4 vCPUs (AMD EPYC).", "r²SCAN single point, 3 runs (12 atoms): from 11 s (135 k-points, spin-polarised, light settings) to 13 s (288 k-points) on 16 vCPUs (AMD EPYC), summing to 36 s.", "r²SCAN relaxation (12 atoms, 135 k-points, 5 steps): 16 s on 16 vCPUs (AMD EPYC).", "r²SCAN single point with band energies (12 atoms, 160 k-points, bands at 225 k-points): 19 s on 16 vCPUs (AMD EPYC).", "r²SCAN single point with density of states (12 atoms, 80 k-points, 640-point k-mesh for the density of states): 23 s on 16 vCPUs (AMD EPYC).", "r²SCAN+SOC single point with density of states (12 atoms, 80 k-points, 640-point k-mesh for the density of states): 62 s on 16 vCPUs (AMD EPYC).", "Together these used 45 vCPU-minutes."]}}